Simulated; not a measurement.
{"formula": "NaNdGa4Se8", "space_group": "Fddd", "property": "relaxed structure and formation energy", "method": {"name": "r²SCAN+rVV10", "program": "our DFT code"}, "notes": ["A learned potential took the relaxation's first steps, and DFT finished it. No distortion of lower symmetry was looked for, except any that an order of spins or orbitals brings, so the crystal may be unstable against one.", "The hull is built from a list of measured and predicted phases of these elements, in the same method. Most of those were relaxed by a learned potential and then loosely by DFT, which in a few left the potential's cell as it was.", "A label such as Nd1 counts that element's sites, in the structure's order.", "The formation energy is relative to bcc Na, double hcp Nd, α-Ga and trigonal Se.", "Our list of phases has no other structure of this formula, so none was compared.", "Nd is calculated as trivalent, with its 4f electrons held in the core, so their moment and levels are left out. Its PAW file is pslibrary's, regenerated with an added f projector that was set by agreement with VASP.", "Holding 4f in the core leaves false steps in formation energy from one lanthanide to the next. The energy above the hull mostly cancels these steps. A frozen 4f shell overstates the lanthanides' contraction. In our r²SCAN tests against measured cells, insulators' volumes were typically 2% too large with Pr or Nd and 1 to 2% too small with Dy to Tm, against 0.5% too large with Y, La or Lu.", "The gap in r²SCAN+rVV10 is typically 20 to 30% too narrow, by our tests."], "values": {"formation_energy_eV_per_atom": -1.075, "energy_above_hull_meV_per_atom": 1, "band_gap_eV": 1.82, "gap_is_direct": true, "least_direct_gap_eV": 1.82, "density_g_per_cm3": 5.09, "volume_Å3_per_atom": 25.1, "magnetic_order_without_4f_moments": "none", "dimensions_of_bonding": 3, "is_polar": false, "nearest_neighbours_Å": {"Ga–Se": 2.38, "Nd–Se": 3.09, "Na–Se": 3.12}, "neighbours": {"Na": "8 Se at 3.12 to 3.26 Å", "Nd1 and Nd2": "8 Se at 3.09 to 3.13 Å", "Ga1 and Ga2": "4 Se at 2.38 to 2.44 Å [GaSe₄, with angles of 98 to 125°]", "Se1 and Se4": "2 Ga at 2.38 to 2.43 Å (110° apart), 1 Nd at 3.09 to 3.12 Å and 1 Na at 3.12 to 3.13 Å", "Se2 and Se3": "2 Ga at 2.41 to 2.44 Å (81 to 82° apart), 1 Nd at 3.11 to 3.13 Å and 1 Na at 3.20 to 3.26 Å"}, "shortest_distances_of_other_pairs_Å": {"Ga–Ga": 3.15, "Na–Ga": 3.88, "Nd–Ga": 3.91}, "lowest_mixture_of_other_formulas": [{"formula": "NaGa3Se5", "space_group": "R32", "share_of_atoms": 0.643, "formation_energy_eV_per_atom": -0.862, "structure_is_by_analogy": true}, {"formula": "Ga2Se3", "space_group": "Cc", "share_of_atoms": 0.179, "formation_energy_eV_per_atom": -0.694, "structure_is_from": "the Materials Project"}, {"formula": "Nd2Se3", "space_group": "Pnma", "share_of_atoms": 0.179, "formation_energy_eV_per_atom": -2.229, "structure_is_by_analogy": true}], "energy_above_that_mixture_meV_per_atom": 1}, "measured": ["Measured at an unlisted temperature: a = 12.709 Å, b = 21.015 Å and c = 21.045 Å (Choudhury and Dorhout, Inorganic Chemistry, 2008; COD 4304492). The relaxed volume is the same. In the measured cell, the relaxed fractional coordinates put every atom within 0.02 Å of its measured place.", "Measured: volume 25.09 Å³/atom (293 K, diffraction)."], "structure": {"origin_choice": 2, "cell": {"a": 12.702, "b": 21.033, "c": 21.042}, "sites": [["Na", "16f", 0.125, 0.3717, 0.125], ["Nd", "8a", 0.125, 0.125, 0.125], ["Nd", "8b", 0.125, 0.125, 0.625], ["Ga", "32h", 0.0844, 0.2506, 0.305], ["Ga", "32h", 0.1241, 0.2525, 0.7601], ["Se", "32h", 0.0024, 0.0024, 0.1577], ["Se", "32h", 0.0026, 0.0875, 0.0017], ["Se", "32h", 0.005, 0.0871, 0.5018], ["Se", "32h", 0.0154, 0.2512, 0.5843]], "relaxed_in": "r²SCAN+rVV10", "before_relaxation": {"source": "a measured one from the Crystallography Open Database", "space_group": "Fddd", "origin_choice": 2, "cell": {"a": 12.709, "b": 21.015, "c": 21.045}, "sites": [["Na", "16f", 0.125, 0.3717, 0.125], ["Nd", "8a", 0.125, 0.125, 0.125], ["Nd", "8b", 0.125, 0.125, 0.625], ["Ga", "32h", 0.0845, 0.2508, 0.3049], ["Ga", "32h", 0.1242, 0.2526, 0.7602], ["Se", "32h", 0.0022, 0.0032, 0.1577], ["Se", "32h", 0.0034, 0.0874, 0.0019], ["Se", "32h", 0.0053, 0.0869, 0.5021], ["Se", "32h", 0.0153, 0.2506, 0.5843]]}}, "notes_on_the_results": {"notes": ["Through its 8 Se, Na shares edges with 2 Nd and 4 Ga, and corners with 4 Nd and 8 Ga. Through its 8 Se, each Nd shares edges with 2 Na and 4 Ga, and corners with 4 Na and 8 Ga. Through its 4 Se, each Ga shares edges with 1 Na, 1 Nd and 1 Ga, and corners with 2 Na, 2 Nd and 2 Ga (Ga–Se–Ga 110°).", "The relaxed crystal is itself among the listed phases, one from the Materials Project, and the Materials Project or the COD lists a sample in its space group.", "No moments survive from a start with parallel spins.", "The band gap is direct, at Γ."], "on_the_method": {"known_error": "On compounds with a large volume per atom in our tests, it missed measured formation enthalpies by 0.06 eV per atom and volumes by 1.7% on average. Its competing phases and elements may have used any of our builds. Put on one zero, their energies agreed within 0.13 meV per atom in nine of ten, but about one magnetic run in fifty ended in another state."}}, "run_times": {"relaxation_and_ground_state": ["The learned potential PET-OMat, first guess at the structure, which DFT may not use (56 atoms): 7 s on 4 vCPUs (AMD EPYC).", "Our DFT code, r²SCAN+rVV10 single point, 2 runs (56 atoms): 50 s (3×3×3 k-mesh) and 1.9 min (2×2×2 k-mesh, spin-polarised) on 4 vCPUs.", "Our DFT code, r²SCAN+rVV10 relaxation (56 atoms, 2×2×2 k-mesh, 8 steps): 2.4 min on 4 vCPUs (Intel Xeon).", "Our DFT code, r²SCAN+rVV10 single point with band energies (56 atoms, 2×2×2 k-mesh, bands at 35 k-points): 68 s on 16 vCPUs (Intel Xeon).", "Our DFT code, r²SCAN+rVV10 single point with band energies, 2 runs (56 atoms, 2×2×2 k-mesh): 60 s (bands at 8 k-points) and 92 s (bands at 7 k-points) on 4 vCPUs.", "Together these used 49 vCPU-minutes."]}}